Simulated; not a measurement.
{"formula": "LiNb2OTe4Cl10", "space_group": "P1", "property": "electric field gradients and quadrupole couplings", "method": {"name": "r²SCAN+rVV10", "program": "dft", "known_error": "In our tests on 74 crystals, 83 quadrupole couplings of various elements lay typically 10% from the measured ones, and within 25% four times in five, though small ones can be far off."}, "notes": ["The gradients are for atoms at rest. Vzz is the tensor's principal value of largest size. A coupling is the size of eQVzz/h, for the isotope's tabulated quadrupole moment Q (Stone, IAEA, INDC(NDS)-0833, 2021). A site's number counts its element's sites in the structure's order.", "Spin–orbit coupling is left out, which can move the gradients at and beside Te. In our tests it moved some heavy elements' by next to nothing, and Bi's in Bi₂Se₃ by over half."], "caution": "Some of these results are doubtful; see the notes after them.", "values": {"sites": {"Li": {"Vzz_1e21_V_per_m2": -0.06, "asymmetry": 0.98, "isotope": "7Li", "quadrupole_coupling_size_MHz": 0.059, "highest_NQR_line_MHz": 0.034}, "Nb1": {"Vzz_1e21_V_per_m2": -5.3, "asymmetry": 0.3, "isotope": "93Nb", "quadrupole_coupling_size_MHz": 41.0, "highest_NQR_line_MHz": 6.79}, "Nb2": {"Vzz_1e21_V_per_m2": -4.32, "asymmetry": 0.28, "isotope": "93Nb", "quadrupole_coupling_size_MHz": 33.4, "highest_NQR_line_MHz": 5.54}, "O": {"Vzz_1e21_V_per_m2": 1.45, "asymmetry": 0.09, "isotope": "17O", "quadrupole_coupling_size_MHz": 0.898, "highest_NQR_line_MHz": 0.269}, "Te1": {"Vzz_1e21_V_per_m2": -68.4, "asymmetry": 0.36}, "Te2": {"Vzz_1e21_V_per_m2": -77.4, "asymmetry": 0.34}, "Te3": {"Vzz_1e21_V_per_m2": -74.2, "asymmetry": 0.35}, "Te4": {"Vzz_1e21_V_per_m2": -70.1, "asymmetry": 0.37}, "Cl1": {"Vzz_1e21_V_per_m2": 8.68, "asymmetry": 0.29, "Vzz_axis": "towards a neighbouring Nb", "isotope": "35Cl", "quadrupole_coupling_size_MHz": 17.1, "highest_NQR_line_MHz": 8.69}, "Cl2": {"Vzz_1e21_V_per_m2": 8.02, "asymmetry": 0.18, "Vzz_axis": "towards a neighbouring Nb", "isotope": "35Cl", "quadrupole_coupling_size_MHz": 15.8, "highest_NQR_line_MHz": 7.96}, "Cl3": {"Vzz_1e21_V_per_m2": 7.39, "asymmetry": 0.29, "Vzz_axis": "towards a neighbouring Nb", "isotope": "35Cl", "quadrupole_coupling_size_MHz": 14.6, "highest_NQR_line_MHz": 7.4}, "Cl4": {"Vzz_1e21_V_per_m2": 7.22, "asymmetry": 0.49, "Vzz_axis": "towards a neighbouring Nb", "isotope": "35Cl", "quadrupole_coupling_size_MHz": 14.3, "highest_NQR_line_MHz": 7.4}, "Cl5": {"Vzz_1e21_V_per_m2": 8.89, "asymmetry": 0.09, "Vzz_axis": "towards a neighbouring Nb", "isotope": "35Cl", "quadrupole_coupling_size_MHz": 17.6, "highest_NQR_line_MHz": 8.8}, "Cl6": {"Vzz_1e21_V_per_m2": 6.42, "asymmetry": 0.35, "Vzz_axis": "towards a neighbouring Nb", "isotope": "35Cl", "quadrupole_coupling_size_MHz": 12.7, "highest_NQR_line_MHz": 6.47}, "Cl7": {"Vzz_1e21_V_per_m2": 7.87, "asymmetry": 0.52, "Vzz_axis": "towards a neighbouring Nb", "isotope": "35Cl", "quadrupole_coupling_size_MHz": 15.5, "highest_NQR_line_MHz": 8.11}, "Cl8": {"Vzz_1e21_V_per_m2": 6.71, "asymmetry": 0.26, "Vzz_axis": "towards a neighbouring Nb", "isotope": "35Cl", "quadrupole_coupling_size_MHz": 13.3, "highest_NQR_line_MHz": 6.7}, "Cl9": {"Vzz_1e21_V_per_m2": 8.12, "asymmetry": 0.24, "Vzz_axis": "towards a neighbouring Nb", "isotope": "35Cl", "quadrupole_coupling_size_MHz": 16.0, "highest_NQR_line_MHz": 8.1}, "Cl10": {"Vzz_1e21_V_per_m2": 6.11, "asymmetry": 0.29, "Vzz_axis": "towards a neighbouring Nb", "isotope": "35Cl", "quadrupole_coupling_size_MHz": 12.1, "highest_NQR_line_MHz": 6.12}}}, "structure": {"cell": {"a": 6.207, "b": 8.907, "c": 9.21, "alpha": 79.2, "beta": 82.98, "gamma": 72.59}, "sites": [["Li", "1a", -0.1139, 0.057, -0.1329], ["Nb", "1a", 0.0885, 0.404, 0.7941], ["Nb", "1a", 0.1044, 0.6731, 0.064], ["O", "1a", 0.0988, 0.5382, 0.9213], ["Te", "1a", 0.4004, 0.1301, 0.2623], ["Te", "1a", 0.4772, 0.8455, 0.4488], ["Te", "1a", 0.6966, 0.2151, 0.407], ["Te", "1a", 0.7982, 0.9216, 0.578], ["Cl", "1a", 0.0431, 0.2032, 0.6465], ["Cl", "1a", 0.1227, 0.8561, 0.2186], ["Cl", "1a", 0.2333, 0.531, 0.5765], ["Cl", "1a", 0.2423, 0.8383, 0.8587], ["Cl", "1a", 0.4578, 0.2354, 0.8399], ["Cl", "1a", 0.4697, 0.5138, 0.1168], ["Cl", "1a", 0.7174, 0.5564, 0.735], ["Cl", "1a", 0.7326, 0.8376, 1.0045], ["Cl", "1a", 0.9449, 0.2406, 1.002], ["Cl", "1a", 0.9455, 0.5255, 0.2584]], "relaxed_in": "r²SCAN+rVV10", "starting_structure": "a calculated one from the Materials Project"}, "ground_state": {"method": "r²SCAN+rVV10", "program": "dft", "energy_above_hull_meV_per_atom": 28, "magnetic_order": "none"}, "notes_on_the_results": {"notes": ["By Löwdin's projections, Cl1's p orbital along the axis of Vzz holds 1.76 electrons, and the two across it 1.89 each on average; Cl5's p orbital along the axis of Vzz holds 1.72 electrons, and the two across it 1.85 each on average; Cl9's p orbital along the axis of Vzz holds 1.73 electrons, and the two across it 1.87 each on average. These counts move charge from anions to cations, so they compare only between sites with like neighbours, and to about 0.03 electron. In our tests an imbalance of under 0.2 electron followed the gradient poorly.", "At Li, Nb1, Nb2, O, Te1, Te2, Te3 and Te4, a coarser mesh of k-points may change the gradient by up to a quarter, or by 0.04 × 10²¹ V/m² where it is small.", "Where the asymmetry is near 1, Vzz's sign and axis say little.", "The remaining notes are on the crystal's structure and ground state.", "The crystal's relaxation moved far from the starting structure.", "The ground state's Fermi level lies about 0.3 eV above a gap of about 0.8 eV, with 1 electron between them for every 18 atoms.", "Spin–orbit coupling takes the ground state's density of states at the Fermi level from 0.22 to 0.30 per eV per atom."]}, "run_times": {"this_property": ["r²SCAN+rVV10 single point with electric field gradients, 2 runs (18 atoms): 94 s (210 k-points) and 8.2 min (420 k-points) on 16 vCPUs (Intel Xeon).", "r²SCAN+rVV10 single point (18 atoms, 210 k-points): 2.0 min on 16 vCPUs (Intel Xeon).", "Together these used 3.1 vCPU-hours."]}}